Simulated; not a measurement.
{"formula": "BaAgZnIn2", "space_group": "Imm2", "property": "Bader charges", "method": {"name": "r²SCAN, with Bader's analysis of the density", "program": "our DFT code", "known_error": "In our tests on over 100 crystals, our DFT code's and VASP's mean charges of an element differed by 0.01 e in the median, and by about 0.3 e at most, in perchlorates, where our DFT code's match a calculation with all the electrons."}, "notes": ["Sites are numbered by element in the order of the structure's list, and are given only where an element's atoms differ by 0.05 e or more.", "A Bader charge is not an oxidation state: in a salt it's usually smaller, and in an alloy it also counts how the atoms share the space.", "Our own script averages the atoms' charges, and gives any maximum of the density on a bond between two like atoms of a non-metal or metalloid to those atoms.", "Electrons between the atoms, as in an electride, count as an atom's unless the density has a maximum there."], "values": {"mean_charges_e": {"Ba": 1.25, "Ag": -0.48, "Zn": -0.24, "In": -0.27}, "charges_of_unlike_sites_e": {"In1": -0.32, "In2": -0.21}, "mean_basin_volumes_Å3": {"Ba": 28.4, "Ag": 25.8, "Zn": 21.3, "In": 28.0}}, "structure": {"cell": {"a": 4.806, "b": 4.823, "c": 11.349}, "sites": [["Ba", "2a", 0, 0, 0], ["Ag", "2b", 0, 0.5, 0.2539], ["Zn", "2a", 0, 0, 0.3747], ["In", "2a", 0, 0, 0.6155], ["In", "2b", 0, 0.5, 0.76]], "relaxed_in": "r²SCAN", "starting_structure": "a calculated one from the Alexandria database"}, "ground_state": {"method": "r²SCAN", "program": "our DFT code", "energy_above_hull_meV_per_atom": 57, "magnetic_order": "none"}, "run_times": {"this_property": ["Our DFT code, r²SCAN single point with Bader charges (5 atoms, 600 k-points): 31 s on 4 vCPUs (Intel Xeon)."]}}